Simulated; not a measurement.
{"formula": "Rb3ScF6", "space_group": "Fm-3m", "property": "refractive index and optical absorption", "method": {"name": "r²SCAN by independent particles, moved to HSE06's gap, without excitons, local fields, phonons or spin–orbit coupling", "program": "dft", "known_error": "In our tests on 54 crystals with direct gaps over 1.2 eV, it missed the refractive index measured below the gap by 3% on average, while Abbe numbers were about a quarter too high, and absorption near the edge was often only half the measured."}, "notes": ["The onsets rest on HSE06's gap, which is too narrow in such halides, and leave out excitons, which lower a real edge and so take back part of that error. In our tests on five, that gap lay from 1.5 eV under the measured edge of absorption to 0.3 above it.", "The remaining notes are on the crystal's structure and ground state.", "The gap of a halide in r²SCAN is typically 25 to 35% too narrow, by our tests."], "structure": {"cell": {"a": 9.254}, "sites": [["Rb", "4a", 0, 0, 0], ["Rb", "8c", 0.25, 0.25, 0.25], ["Sc", "4b", 0.5, 0.5, 0.5], ["F", "24e", 0.2828, 0, 0]], "relaxed_in": "r²SCAN", "starting_structure": "a calculated one from the Open Quantum Materials Database"}, "values": {"refractive_index_at_long_wavelengths": 1.43, "electronic_permittivity": 2.05, "refractive_index_at_589_nm": 1.44, "abbe_number": 87, "onset_of_direct_absorption_at_1_per_μm_eV": 8.46, "onset_above_band_gap_eV": 0.17, "onset_of_direct_absorption_at_10_per_μm_eV": 9.41, "direct_absorption_at_589_nm_per_μm": 0, "efficiency_of_an_ideal_solar_cell_0.5_μm_thick_by_direct_absorption_percent": 0.0}, "ground_state": {"method": "r²SCAN", "program": "dft", "energy_above_hull_meV_per_atom": 30, "magnetic_order": "none"}, "notes_on_the_results": {"notes": ["Every transition is moved up by 1.23 eV, which makes the least direct gap 8.30 eV, as in HSE06. That is also its band gap.", "The transition across r²SCAN's least direct gap, at Γ, is forbidden or nearly so: its Kane energy 2|p|²/m is under 0.01 eV. The first transition at that point whose mean Kane energy is 1 eV or more lies 0.15 eV higher.", "Up to 15 eV, the mean ε₂, smoothed, has peaks of 3.6 at 9.8 eV and 2.7 at 12.0 eV.", "The remaining notes are on the crystal's structure and ground state.", "The crystal lies 30 meV per atom above another structure of this formula, one built by analogy with a form of Na₃ScF₆, in space group P2_1/c."]}, "run_times": {"this_property": ["HSE06 single point with band energies (10 atoms, 3×3×3 k-mesh, bands at 3 k-points): 10 s on 16 vCPUs (AMD EPYC).", "r²SCAN single point with independent-particle optics, 2 runs (10 atoms, 5×5×5 k-mesh): 6 s (1 k-point for the optics, 33 empty bands) and 31 s (50 empty bands) on 4 vCPUs (AMD EPYC).", "Together these used 5.1 vCPU-minutes."]}}